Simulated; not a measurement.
{"formula": "RbAgInF6", "space_group": "C2", "property": "magnetic ground state among collinear orders", "method": {"name": "r²SCAN", "program": "dft", "known_error": "On insulators without a U in our tests, it told rightly whether a magnet has a net moment or is an antiferromagnet in 124 of 135, missed measured ordered moments by 0.4 μB on average, and gave an order to 9 of 22 that really have none. Its competing phases and elements may have used any of our builds. Put on one zero, their energies agreed within 0.13 meV per atom in nine of ten, but about one magnetic run in fifty ended in another state."}, "notes": ["The moments are spins alone, and a site's is that within a sphere whose radius is about 0.4 of its atom's shortest bond.", "A label such as F1 counts that element's sites, in the structure's order."], "caution": "Some of these results are doubtful; see the notes after them.", "values": {"magnetic_order": "ferromagnetic", "kind_of_order_is_decided_in_this_method": false, "net_moment_μB_per_formula_unit": 1.0, "magnetisation_T": 0.067, "site_moments_μB": {"Ag": 0.59, "F1": 0.1, "F3": 0.09}, "list_of_orders": [{"order": "spins opposed in none of the Ag–Ag pairs at 5.72 Å and all at 5.94 Å", "energy_meV_per_magnetic_atom": 0.0}, {"order": "parallel spins", "energy_meV_per_magnetic_atom": 0}, {"order": "spins opposed in half of the Ag–Ag pairs at 5.72 Å and none at 5.94 Å", "energy_meV_per_magnetic_atom": 0.2}, {"order": "spins opposed in half of the Ag–Ag pairs at 5.72 Å and all at 5.94 Å", "energy_meV_per_magnetic_atom": 0.2}, {"order": "spins opposed in all of the Ag–Ag pairs at 5.72 Å and all at 5.94 Å", "energy_meV_per_magnetic_atom": 0.2}]}, "structure": {"cell": {"a": 5.975, "b": 9.748, "c": 5.936, "beta": 92.03}, "sites": [["Rb", "2a", 0, 0, 0], ["Ag", "2b", 0, 0.6747, 0.5], ["In", "2b", 0, 0.336, 0.5], ["F", "4c", 0.1312, 0.5054, 0.6857], ["F", "4c", 0.1574, 0.2049, 0.7199], ["F", "4c", 0.1967, 0.8259, 0.6751]], "relaxed_in": "r²SCAN", "starting_structure": "a calculated one from the Alexandria database"}, "ground_state": {"method": "r²SCAN", "program": "dft", "energy_above_hull_meV_per_atom": 61}, "notes_on_the_results": {"notes": ["By their coarse meshes of k-points, the list's energies can be several meV off.", "The lowest orders that were compared lie within 1 meV per magnetic atom of each other, so in this method the crystal would order only below about 10 K, if at all, unless other pairs of spins couple more strongly.", "The magnetic order is undecided, since the lowest states are too close to rank with confidence. One of them has opposed spins and no net moment, and the values are for another.", "This is the lowest state found from seven collinear starts. The list's distances and energies, per Ag, are from rougher runs with fewer k-points, on the structure relaxed from parallel spins. With the full k-points, and relaxed only where that promised a gain, the best other state lies within 0.1 meV per Ag of it. In the rougher runs, an opposed order at +0.2 meV per Ag has a gap in r²SCAN that is 0.09 eV wider than parallel spins'. The list leaves out further states, from +0.3 up.", "Without a U, the gap in r²SCAN of a compound with moments on an open d shell can be several times too narrow."]}}